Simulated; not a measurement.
{"subject": "Diffusion of one Ni adatom on graphene under 1.5% of biaxial tension", "series": ["Adatoms on graphene under 1.5% of biaxial tension, in which the adatom changes", "Ni adatoms on graphene, under strain, in which the biaxial strain changes"], "substrate": "The cell has C₅₀ and one adatom, in 12.46 × 12.46 Å at 60°, and is 15.5 Å high. The sheet is free-standing, with no atom held, and its unstrained r²SCAN+rVV10 lattice constant is 2.455 Å. The clean slab was relaxed in each semilocal method, also from one random shake, which found nothing lower by over 0.02 eV.", "method": {"r²SCAN+rVV10": "Plane-wave PAW in the DFT code, with a cutoff of 510 eV (the middle of a smooth one), 4 × 4 k-points centred on Γ, Gaussian smearing of 0.05 eV extrapolated to zero, and a dipole correction. Spin is collinear, with a free moment. Each site and saddle is converged to 0.03 eV/Å on DFT's own forces, and each saddle's DFT curvature along its path is negative or nearly zero, unless a doubt says otherwise. Forces had an SCF tolerance of 1e-6 eV an atom, which is looser than the default. Each energy had the default, and the program's search for lower electronic states.", "rev-vdW-DF2": "Converged in the same way at its own lattice constant (+0.4%), with a cutoff of 420 eV. Its points began at r²SCAN+rVV10's, and it had no search of its own for other sites or paths.", "PBEsol": "Converged in the same way at its own lattice constant (+0.2%), with a cutoff of 420 eV. Its points began at r²SCAN+rVV10's, and it had no search of its own for other sites or paths.", "search": "The learned potential PET-OMat-S v1.0.0 and then PET-MAD-S v1.6.0, corrected to this case's 9 r²SCAN+rVV10 points, proposed the structures. From 4 unlike places it found 1 site and traced 1 path between sites. Exchange with the surface's atoms isn't covered. Every energy here is DFT's, but which sites a saddle joins, and the stability of each point in other directions, rest on that corrected potential.", "left_out": "The energies have no zero-point or thermal part, and no spin–orbit coupling. The cell is neutral, and the surface has no defects but those named."}, "known_errors": ["Against 87 measured barriers on flat faces, mostly of metals, r²SCAN+rVV10's median error is 26% (0.08 eV), more often too high than too low, which misses our mark of 20%. Between cases that share an adatom or a substrate and differ by over 0.1 eV, it has the right order in 169 of 186 pairs, with a mean error of 47% of the mean difference. The measurements have errors too, and those of different laboratories sometimes differ severalfold. Only 9 of them aren't on metals (Ge(001), Si(001), TiO2(110), graphene), and there the median error is 31% (0.09 eV), or 26% in PBEsol.", "Against 26 measured adsorption energies of metal atoms, nearly all on metals, r²SCAN+rVV10's median error is 26% (0.53 eV; always guessing the measured median gives 15%), and it binds too strongly in 21. That misses our mark of 10%.", "A harder search from other starts, begun on another potential, was made for 10 random cases of this sort. It changed 1 of 8 barriers by over 0.03 eV (+0.03 eV), and 1 more had a value in only one of the searches. Rearranged structures are only met by chance, and it met one over 0.1 eV below the usual search's lowest in none of those cases. In one its lowest site was 0.4 eV (15%) higher.", "In 5 random cases on sheets, a wider cell changed barriers by a mean of 0.01 eV (2% of their mean size) and at most 0.02 eV, and adsorption energies by a mean of 0.03 eV (1% of their mean size) and at most 0.08 eV. In 1 case the larger cell gave no barrier."], "meanings": "An adsorption energy is from the clean slab and the free atom, and is negative where the atom binds. A barrier for hopping is the highest saddle on the lowest route that was found from the adatom's lowest site to a copy of it, less that site's energy. A structure counts as rearranged, and not as a site, if an atom of the slab has left its place, or if the adatom lies over 2 Å below where it would touch the slab from above (by covalent radii).", "doubts": ["Some of these results are doubtful; see the notes after them."], "energies_eV": {"barrier for hopping, in the easiest direction": {"r²SCAN+rVV10": 0.297, "rev-vdW-DF2": 0.231, "PBEsol": 0.415}, "adsorption energy": {"r²SCAN+rVV10": -1.362, "rev-vdW-DF2": -1.712, "PBEsol": -2.274}}, "agreement_between_methods": ["The barrier for hopping spans 0.184 eV among these 3 methods, or 59% of their mean size.", "The adsorption energy spans 0.912 eV among these 3 methods, or 51% of their mean size.", "They agree on the sign of each energy that more than one of them gives."], "rates_per_second": {"about": "At 25, 100, 250 and 400 °C, for crossing one copy of that saddle from the site that its barrier counts from, by transition-state theory with no tunnelling or recrossing. Every method takes r²SCAN+rVV10's prefactors, which treat the adatom alone, on a held slab, as a quantum harmonic oscillator. The prefactors haven't been checked against measurements, and an error of 0.1 eV in a barrier changes a rate 49-fold at 25 °C and 5.6-fold at 400 °C.", "hopping, in the easiest direction": {"prefactor": "4.0e12, 4.0e12, 4.0e12, 4.0e12 (from vibrations of 3.4, 3.4 and 7.5 THz at the site, and 2.5 and 8.6 THz across the saddle)", "r²SCAN+rVV10": "3.8e7, 3.9e8, 5.5e9, 2.4e10", "rev-vdW-DF2": "5.0e8, 3.0e9, 2.4e10, 7.5e10", "PBEsol": "3.9e5, 9.9e6, 4.0e8, 3.1e9", "fastest_over_slowest": "1.3e3, 3.1e2, 59, 24"}}, "routes_in_r²SCAN+rVV10": {"barrier for hopping, in the easiest direction": "Routes of this height span the whole plane. On the corrected potential one of them has 1 move, of 2.5 Å, and advances by (1.2, 2.2) Å."}, "sites_and_saddles_in_r²SCAN+rVV10": {"lowest site": {"place": "a hexagon's centre", "nearest_neighbours_A": "6 C at 2.09", "height_over_the_clean_slab's_outermost_atom_A": 1.49, "most_displaced_atom_of_the_slab": "C, by 0.02 Å", "adatom's_Bader_charge_e": 0.5, "adatom's_Hirshfeld_moment_muB": 0.0, "change_in_the_work_function_eV": -0.55, "atoms_around_the_adatom_A": "Ni 0.00 0.00 0.00; C 0.00 1.45 -1.50; C 1.26 0.73 -1.50; C -1.26 0.73 -1.50; C 1.26 -0.73 -1.50; C -1.26 -0.73 -1.50; C 0.00 -1.45 -1.50; C 0.00 2.89 -1.48; C 2.51 1.45 -1.48; C -2.51 1.45 -1.48; C 2.51 -1.45 -1.48; C -2.51 -1.45 -1.48; C 0.00 -2.90 -1.48; C 2.50 2.88 -1.48; C 1.25 3.60 -1.48; C -1.25 3.60 -1.48; C -2.50 2.88 -1.48; C -3.74 0.72 -1.48; C 3.74 0.72 -1.48; C 3.74 -0.72 -1.48; C -3.74 -0.72 -1.48; C 2.50 -2.88 -1.48; C 1.25 -3.60 -1.48; C -2.50 -2.88 -1.48; C -1.25 -3.60 -1.48"}, "saddle of the hop": {"energy_over_the_lowest_site_eV": 0.297, "place": "a bond's middle", "nearest_neighbours_A": "2 C at 1.91", "height_over_the_clean_slab's_outermost_atom_A": 1.82, "most_displaced_atom_of_the_slab": "C, by 0.06 Å", "adatom's_Bader_charge_e": 0.39, "adatom's_Hirshfeld_moment_muB": 0.0, "change_in_the_work_function_eV": -0.68, "adatom's_rough_share_of_the_motion_along_the_path": 0.98, "atoms_around_the_adatom_A": "Ni 0.00 0.00 0.00; C -0.63 0.37 -1.76; C 0.64 -0.36 -1.76; C -1.88 -0.37 -1.79; C 0.63 -1.82 -1.79; C -0.62 1.82 -1.79; C 1.89 0.37 -1.79; C -1.87 -1.80 -1.83; C -0.62 -2.52 -1.83; C 0.63 2.53 -1.83; C 1.88 1.81 -1.83; C -3.12 0.36 -1.81; C -1.87 2.53 -1.81; C 1.88 -2.52 -1.81; C 3.13 -0.36 -1.81; C -3.11 1.80 -1.81; C 3.12 -1.80 -1.81"}}, "clean_surface": {"work_function_eV": {"r²SCAN+rVV10": 4.4, "rev-vdW-DF2": 4.52, "PBEsol": 4.44}}, "free_atom": {"moment_muB": {"r²SCAN+rVV10": 2.0, "rev-vdW-DF2": 2.0, "PBEsol": 2.0}}, "notes_on_the_results": {"doubts": ["For the free atom, the program warned in rev-vdW-DF2 of unfinished search."]}, "run_times": ["r²SCAN+rVV10 scan of a sheet's lattice constant in the DFT code (2 atoms): 6 s on 8 vCPUs (AMD EPYC).", "r²SCAN+rVV10 relaxation of a clean slab (50 atoms): 68 s on 16 vCPUs (AMD EPYC).", "search for sites and paths on the learned potential PET-OMat-S v1.0.0 (51 atoms): 36 s on 8 vCPUs (Intel Xeon).", "r²SCAN+rVV10 single points that steer the search in the DFT code, 2 runs (51 atoms): 19 to 20 s each on one H100.", "search for sites and paths on the learned potential PET-MAD-S v1.6.0, corrected to the DFT points so far, 2 runs (51 atoms): 126 to 184 s each on 8 vCPUs (AMD EPYC).", "r²SCAN+rVV10 points that settle a minimum, and its search for lower states, in the DFT code (51 atoms): 38 s on one H100.", "r²SCAN+rVV10 points that settle a saddle, and its search for lower states, in the DFT code (51 atoms): 43 s on one H100.", "r²SCAN+rVV10 single point of a clean slab, with the search for lower states, in the DFT code (50 atoms): 154 s on 16 vCPUs (Intel Xeon).", "r²SCAN+rVV10 states of a free atom in the DFT code (1 atoms): 150 s on 8 vCPUs (AMD EPYC).", "r²SCAN+rVV10 single points for the adatom's vibrations in the DFT code, 2 runs (51 atoms): 21 to 24 s each on one H100.", "rev-vdW-DF2 scan of a sheet's lattice constant in the DFT code (2 atoms): 8 s on 8 vCPUs (AMD EPYC).", "rev-vdW-DF2 relaxation of a clean slab, 2 runs (50 atoms): 16 to 92 s each on 16 vCPUs (AMD EPYC, AMD EPYC 9755).", "rev-vdW-DF2 single point of a clean slab, with the search for lower states, in the DFT code (50 atoms): 80 s on 16 vCPUs (AMD EPYC 9755).", "rev-vdW-DF2 states of a free atom in the DFT code (1 atoms): 288 s on 8 vCPUs (AMD EPYC).", "rev-vdW-DF2 points that settle a minimum, and its search for lower states, in the DFT code (51 atoms): 42 s on one H100.", "rev-vdW-DF2 points that settle a saddle, and its search for lower states, in the DFT code (51 atoms): 35 s on one H100.", "PBEsol scan of a sheet's lattice constant in the DFT code (2 atoms): 5 s on 8 vCPUs (AMD EPYC).", "PBEsol relaxation of a clean slab, 2 runs (50 atoms): 7 to 94 s each on 16 vCPUs (AMD EPYC, AMD EPYC 9755).", "PBEsol single point of a clean slab, with the search for lower states, in the DFT code (50 atoms): 57 s on 16 vCPUs (AMD EPYC 9755).", "PBEsol states of a free atom in the DFT code (1 atoms): 58 s on 8 vCPUs (AMD EPYC).", "PBEsol points that settle a minimum, and its search for lower states, in the DFT code (51 atoms): 24 s on one H100.", "PBEsol points that settle a saddle, and its search for lower states, in the DFT code (51 atoms): 38 s on one H100."]}